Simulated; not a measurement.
{"formula": "V2O3(SeO3)2", "space_group": "P2_1/c", "property": "point defect", "of": {"defect": "S on O's site", "site": ["O", "4e", 0.0643, 0.537, 0.8412]}, "method": {"name": "r²SCAN+rVV10 supercell at one k-point, searched from several starting structures in PBEsol, relaxed in VASP, given its energies by single points in our DFT code, corrected for its size, and set against HSE06's band edges", "program": "VASP 6.6.1 for the supercells' structures, with our DFT code for their energies, our DFT code for the band edges and the permittivity, and pydefect 0.10.1 for the correction", "known_error": "This sort of defect wasn't checked systematically, but donors' levels deeper than 0.1 eV were 0.4 eV from measured ones on average, and anion vacancies' 0.6 eV; formation energies were 0.5 eV off for Schottky and Frenkel pairs, nearly all in halides, and a like calculation of neutral oxygen vacancies was 0.8 eV off. All those tests but the oxygen vacancies' had VASP's energies for the supercells, and not our DFT code's. The cells weren't relaxed again in our DFT code, which would usually change the energies only slightly. A capture's relaxation and emission peak are more sensitive to that."}, "notes": ["The remaining notes are on the crystal's structure and ground state.", "In our tests on thirteen oxides of pentavalent V, the gap in r²SCAN was from 13% narrower than the measured one to 30% wider, and more often wider."], "caution": "The crystal's structure or ground state is in some doubt; see the notes after the results.", "structure": {"cell": {"a": 7.046, "b": 7.008, "c": 13.91, "beta": 101.2}, "sites": [["V", "4e", 0.0385, 0.1688, 0.4253], ["V", "4e", 0.388, 0.1286, 0.6313], ["Se", "4e", 0.0435, 0.72, 0.3581], ["Se", "4e", 0.4016, 0.6787, 0.6266], ["O", "4e", 0.0643, 0.537, 0.8412], ["O", "4e", 0.0918, 0.6967, 0.4829], ["O", "4e", 0.1708, 0.1707, 0.8932], ["O", "4e", 0.1864, 0.0618, 0.5305], ["O", "4e", 0.2023, 0.7355, 0.1656], ["O", "4e", 0.2025, 0.1924, 0.1654], ["O", "4e", 0.4672, 0.0974, 0.766], ["O", "4e", 0.4717, 0.7281, 0.4073], ["O", "4e", 0.4924, 0.1029, 0.3867]], "relaxed_in": "r²SCAN+rVV10", "starting_structure": "a calculated one from the Materials Project"}, "values": {"host_band_gap_eV": 3.3, "stable_charges": [4, 2, 0], "further_charges_may_be_stable": true, "transition_levels": [{"charges": "+4/+2", "above_valence_band_eV": null, "below_conduction_band_eV": null}, {"charges": "+2/0", "above_valence_band_eV": 1.7, "below_conduction_band_eV": 1.61}], "formation_energy_with_fermi_level_at_valence_band_top_eV": {"+4": null, "+3": -0.79, "+2": -0.09, "+1": 2.07, "0": 3.3}, "formation_energy_with_fermi_level_in_mid_gap_eV": null, "growth_for_these_energies": {"favours_the_defect": "most", "chemical_potentials_from_elements_at_0_K_eV": {"S": -2.07, "O": -1.19}, "in_equilibrium_with": ["elemental Se", "solid V₂O₅ from our own calculations", "solid VO(SO₄) from the Materials Project"]}, "capture_of_a_carrier": {"charge_before": 1, "captures": "electron", "zero_phonon_line_eV": 2.07, "relaxation_energy_eV": 0.74, "mean_phonon_energy_meV": 54, "huang_rhys_factor": null, "classical_barrier_to_nonradiative_capture_eV": null, "emission_peak_if_radiative_eV": 1.33, "emission_width_at_300_K_eV": 0.53}}, "ground_state": {"method": "r²SCAN+rVV10", "program": "our DFT code", "energy_above_hull_meV_per_atom": 0, "magnetic_order": "none"}, "notes_on_the_results": {"notes": ["Charges from +4 to −2 were calculated, in a supercell of 104 atoms whose images lie 9.9 Å apart. There, at one mean-value k-point, away from Γ, VASP relaxed 25 defect structures with PBEsol, and then, with r²SCAN+rVV10, the best at each charge that the defect held. A relaxation stops, often at its first step in the second functional, once it is predicted to gain under 4 meV more in the first or 8 meV in the second, and that gain is counted. One that runs out of steps may have up to 50 meV left. The size correction (after Kumagai and Oba) uses a static permittivity of 5 to 26 by axis. Of three sites it is on the one that is lowest at a charge of 0, by 0.41 and 1.31 eV in PBEsol. Its other charges were started only there, and on another site its levels may differ. Of the nine sites that O has, only three were calculated.", "Aligned by the mean electrostatic potential, HSE06's valence-band top lies 0.55 eV below r²SCAN+rVV10's, and its conduction-band bottom 0.56 eV above r²SCAN+rVV10's, whose gap is 2.20 eV with the supercell's settings. Unless it is said below, a deep level stays put while those edges move, so its depth changes by that edge's shift.", "The formation energies and levels are from single points in our DFT code with r²SCAN+rVV10, at the same k-point, on the structures that VASP relaxed: the perfect cell's and the defect's at charges of +4, +3, +2, +1 and 0. The elements' energies are our DFT code's too, as the chemical potentials are. The structures, the spins, the orbitals that decide which states count and the relaxation that follows a capture are VASP's. So are r²SCAN's own gap and band edges above, and the energy by which the perfect crystal traps a carrier, which therefore compares only roughly with the energies here.", "The level (+2/0) takes more than one electron at once (negative U), and there the charge +1 lies 0.46 eV higher.", "At a charge of 0, it has 1 Se at 2.18 Å and 1 V at 2.32 Å, where O had 1 Se at 1.73 Å and 1 V at 1.89 Å, and lies 0.4 Å off the site. At a charge of +2, it has 1 O at 1.62 Å, where O had 1 Se at 1.73 Å and 1 V at 1.89 Å (of which 1 V is now 2.38 Å away and 1 Se is now 2.34 Å away), and lies 0.5 Å off the site, and one O atom has moved 1.2 Å towards the defect's site. At a charge of +4, it has 2 O at 1.57 to 1.62 Å, where O had 1 Se at 1.73 Å and 1 V at 1.89 Å (of which 1 V is now 2.47 Å away and 1 Se is now 3.39 Å away), and lies 1.1 Å off the site, and one Se atom has moved 0.9 Å away from the defect's site.", "At a charge of +1 the defect can capture an electron from the conduction-band bottom, which frees 2.07 eV. The atoms then move, by 3.0 amu^½ Å in mass-weighted distance, and give 0.74 eV to phonons, so the emission peaks at 1.33 eV. Of that relaxation, 0.21 eV is the correction for the cell's size, mostly for the ions' polarisation beyond it. The motion and its forces are only those within the cell. By the forces that set off that motion, the phonons' mean energy is 54 meV. That makes the band 0.47 eV wide at half its height in the cold, and 0.53 eV at 300 K. The classical barrier to capture and the Huang–Rhys factor are too sensitive to the small forces that were left on the initial structure to be given. Any error in HSE06's gap passes into these energies. This capture is at the level (+1/0), 1.23 eV above the valence-band top and 2.07 eV below the conduction-band bottom. That isn't among the levels above, since the state at a charge of +1 misses being stable by 0.46 eV where it comes nearest. In that state, with one unpaired electron and 64% of the atoms' spin on one S, it has 1 Se at 2.32 Å, 1 V at 2.42 Å and 1 O at 2.82 Å, where O had 1 Se at 1.73 Å, 1 V at 1.89 Å and 1 O at 2.67 Å, and lies 0.5 Å off the site. Stiff modes rule the phonons' mean energy, so a Huang–Rhys factor made from it would be a lower bound. The electron is taken from its band's edge, though by this method it first traps itself in this crystal, by 0.43 eV, which would lower the zero-phonon line by as much. In our tests in GaN, this method's emission peaks were 0.15 to 0.9 eV too low.", "O₂ is taken as no richer than at 1000 K and 1 bar, and all else is at 0 K. With the Fermi level near enough to the valence-band top its energy may be below zero, and if so it would form until it had pushed the Fermi level back.", "The size correction reaches 2.2 eV, so the energy at a charge of +4 is less sure. No charge more positive than +4 was calculated, though it may reach one, so a level may be missing, and the formation energy too high. An electron that might trap itself beside it wasn't sought. Only the nearest neighbours are listed, so longer bonds may be left out. In such a compound of V, HSE06's gap may be too wide as well as too narrow, and the levels' depths err with it. The edges' error also passes into the formation energies of charged states, and of those with a shallow or localised carrier.", "At one or more charges, the potentials at the distant atoms, on which the correction for the supercell's size is aligned, disagree among themselves. So that correction is unusually uncertain there, and the values that it's likeliest to spoil aren't given.", "With two or more holes, this defect may have a lower structure than the search found, since the atoms around it can then bond or move in more ways than were tried. So the values that this is likeliest to change aren't given, and the others are for the structures that were found.", "The remaining notes are on the crystal's structure and ground state.", "Learned potentials relaxed some other structures of this formula and put them higher, and DFT didn't calculate them, so one may still be lower."]}, "run_times": {"this_property": ["Our DFT code, r²SCAN single point, 2 runs (52 atoms): 10 s (18 k-points) and 24 s (72 k-points) on 16 vCPUs (AMD EPYC).", "Our DFT code, r²SCAN single point with band energies, 3 runs (52 atoms): from 13 s (18 k-points, bands at 5 k-points) to 37 s (18 k-points, bands at 66 k-points) on 16 vCPUs (AMD EPYC), summing to 64 s.", "Our DFT code, HSE06 single point (52 atoms, 18 k-points): 4.8 min on 32 vCPUs (AMD EPYC).", "Our DFT code, r²SCAN DFPT Γ-point phonons, permittivity and Born charges with their ground state (52 atoms, 24 k-points, further k-points of its own for the field's response): 5.8 min on 16 vCPUs (AMD EPYC).", "pydefect, finite-size charge corrections, 24 runs: 2 to 4 s each on 4 vCPUs (AMD EPYC), summing to 76 s.", "Our DFT code, r²SCAN+rVV10 single point, 6 runs (104 atoms, 1 k-point): from 43 s to 1.9 min (spin-polarised, charged cell) on 4 vCPUs (Intel Xeon), summing to 7.4 min.", "Our DFT code, r²SCAN+rVV10 single point with band energies (52 atoms, 32 k-points, bands at 4 k-points): 68 s on 4 vCPUs (Intel Xeon).", "Its runs, timed or not, include those on the perfect crystal, and any on an element, but not those behind its hull of competing phases."]}}